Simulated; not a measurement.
{"formula": "CaIn2Te4", "space_group": "I422", "property": "effective masses", "method": {"name": "r²SCAN+rVV10 without spin–orbit coupling or phonons, as the bare bands' conductivity masses, averaged over each edge's carriers at 300 K", "program": "The DFT code and BoltzTraP2 26.3.1", "known_error": "In our tests against HSE06 with spin–orbit coupling, r²SCAN's mean masses were 8% off for the electrons of 12 semiconductors and 13% off for the holes of nine, which were mostly too light."}, "notes": ["A carrier's mass is the harmonic mean over directions.", "The distance to the next band is the least at one k-point, among the states within 0.1 eV of the edge.", "Spin–orbit coupling on its heavy atoms can change the masses markedly.", "Coordinates of k are in the reciprocal axes of the conventional cell.", "The remaining notes are on the crystal's structure and ground state.", "Without spin–orbit coupling, a narrow gap in r²SCAN+rVV10 of a compound of Sb, Te, Hg or Tl can be too wide as well as too narrow.", "With spin–orbit coupling a gap in r²SCAN+rVV10 is usually too narrow, so it needn't be nearer the real one than the gap without."], "caution": "Some of these results are doubtful; see the notes after them.", "values": {"electron_mass_mₑ": 0.24, "electron_masses_by_direction_mₑ": {"in the ab plane": 0.25, "along c": 0.23}, "electron_density_of_states_mass_mₑ": 0.23, "effective_density_of_conduction_states_at_300_K_per_cm3": 2.8e+18, "conduction_bottom_at": "zone-boundary point k = (1, 0, 0)", "distance_to_the_next_conduction_band_eV": 1.86, "hole_mass_mₑ": 0.63, "hole_masses_by_direction_mₑ": {"in the ab plane": 0.59, "along c": 0.72}, "hole_density_of_states_mass_mₑ": 1.8, "effective_density_of_valence_states_at_300_K_per_cm3": 6.2e+19, "valence_top_at": "near k = (0.2, 0.2, 0)", "distance_to_the_next_valence_band_eV": 0.01}, "structure": {"cell": {"a": 8.174, "c": 7.059}, "sites": [["Ca", "2a", 0, 0, 0], ["In", "4c", 0, 0.5, 0], ["Te", "8j", 0.3109, 0.8109, 0.25]], "relaxed_in": "r²SCAN+rVV10", "starting_structure": "a calculated one from the Materials Project"}, "ground_state": {"method": "r²SCAN+rVV10", "program": "dft", "energy_above_hull_meV_per_atom": 65, "magnetic_order": "none"}, "notes_on_the_results": {"notes": ["HSE06 puts the valence top at Γ, so the holes' masses may differ from these.", "The remaining notes are on the crystal's structure and ground state.", "Another structure of this formula, one built by analogy with a form of SrIn₂Te₄, in space group Cccm, lies 31 meV per atom below the crystal."]}, "run_times": {"this_property": ["r²SCAN+rVV10 single point with band energies (7 atoms, 45 k-points, bands at 30 k-points): 12 s on 4 vCPUs (AMD EPYC).", "r²SCAN+rVV10 single point with band energies, 5 runs (7 atoms, 45 k-points): from 14 s (bands at 254 k-points) to 26 s (bands at 320 k-points) on 16 vCPUs (AMD EPYC), summing to 98 s.", "BoltzTraP2, band interpolation and Boltzmann transport (7 atoms, 5 bands, 655 irreducible k-points): 15 s on 4 vCPUs (AMD EPYC).", "Together these used 28 vCPU-minutes."]}}